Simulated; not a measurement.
{"formula": "ZrCr3Ge2", "space_group": "P6_3/mmc", "property": "plasma frequency and Fermi velocity", "method": {"name": "r²SCAN", "program": "The DFT code and BoltzTraP2 26.3.1", "known_error": "In our tests on 28 metals, its plasma frequencies missed the measured ones by 13% in the median and were mostly too high, most of all in the magnets Fe and FeSn, at 1.7 and 2.6 times the measured."}, "notes": ["The sums over the Fermi surface are at 300 K, without spin–orbit coupling. The plasma frequency is Drude's, unscreened. All electrons are taken to have one mean free path λ, which isn't calculated. Correlations that make electrons heavier are left out.", "These are the figures of the magnetic order that is given, and can change much with that order.", "The remaining notes are on the crystal's structure and ground state.", "r²SCAN puts the magnetic metals Cr, Fe and Co too low in energy beside many of their compounds, so one that has been made can seem unstable, most of all where that element is among its competing phases.", "r²SCAN can give a metal moments that are too large, or that the real one lacks, and can choose the wrong order.", "r²SCAN's large moments on Cr made several metals' volumes over 5% too large in our tests."], "caution": "Some of these results are doubtful; see the notes after them.", "values": {"plasma_frequency_eV": 1.79, "rms_fermi_velocity_1e5_m_per_s": 2.16, "resistivity_times_mean_free_path_1e-16_ohm_m2": 37.1, "lowest_plasma_frequency_eV": 1.75, "highest_plasma_frequency_eV": 1.85, "resistivity_times_mean_free_path_along_best_axis_1e-16_ohm_m2": 36.0, "resistivity_times_mean_free_path_along_worst_axis_1e-16_ohm_m2": 39.3, "spin_polarisation_of_current_percent": -99}, "structure": {"cell": {"a": 4.112, "c": 12.822}, "sites": [["Zr", "2b", 0, 0, 0.25], ["Cr", "2a", 0, 0, 0], ["Cr", "4f", "1/3", "2/3", 0.0707], ["Ge", "4f", "1/3", "2/3", 0.6301]], "relaxed_in": "r²SCAN", "starting_structure": "a guess, made by putting other elements into a known structure and scaling its cell"}, "ground_state": {"method": "r²SCAN", "program": "dft", "energy_above_hull_meV_per_atom": 91, "magnetic_order": "ferrimagnetic"}, "notes_on_the_results": {"notes": ["The plasma frequency is 1.75 eV in the ab plane and 1.85 along c, with a root mean square of 1.79.", "The resistivity times λ is 36.0 × 10⁻¹⁶ Ω m² in the ab plane and 39.3 along c, with a harmonic mean of 37.1.", "The mean plasma frequency is 0.10 eV for the majority spin and 1.78 eV for the minority spin, which add in squares. In these sums the two spins have 0.00 and 0.41 states per eV and atom. With one relaxation time, the current's spin polarisation is 99%, in favour of the minority spin.", "A check of the slopes at some points suggests that the interpolation makes the plasma frequency about 3% too low."]}, "run_times": {"this_property": ["r²SCAN single point with band energies, 37 runs (12 atoms, 576 k-points, spin-polarised): from 18 s (bands at 48 k-points) to 59 s (bands at 622 k-points) on 16 vCPUs, summing to 26 min.", "BoltzTraP2, band interpolation and Boltzmann transport, 5 runs (12 atoms, 13 bands): from 5 s (48 irreducible k-points) to 26 s (1,472 irreducible k-points) on 4 vCPUs (AMD EPYC), summing to 52 s.", "BoltzTraP2, band interpolation and Boltzmann transport, 2 runs (12 atoms, 14 bands): 2.2 min (3,993 irreducible k-points) and 14 min (10,575 irreducible k-points) on 32 vCPUs (AMD EPYC).", "Together these used 16 vCPU-hours."]}}